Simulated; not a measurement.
{"title": "Dissociative adsorption, on W(110), with half a layer of O in threefold hollows (2×1): H₂ dissociates at a bond to H", "sort": "dissociative adsorption", "process": "Steps of this sort occur in chemical vapour and atomic layer deposition. These molecules and this surface are one of many combinations that were calculated for comparison, and need not be a working process.", "equation": "H₂ → H* + H*", "notation": "A star marks what is bound to the surface.", "surface": "W(110), with half a layer of O in threefold hollows (2×1)", "molecules": ["H₂, hydrogen"], "series": [{"series": "on several surfaces: H₂ dissociates at a bond to H", "what_changes": "the surface", "here": "W(110), with half a layer of O in threefold hollows (2×1)"}, {"series": "on W(110), with half a layer of O in threefold hollows (2×1): HY dissociates at a bond to H", "what_changes": "the molecule HY", "here": "H₂"}], "method": {"slab": "The slab was cut from the bulk crystal, with 4 atomic layers. The lowest 2 are held at the bulk's places. The cell has r²SCAN+rVV10's own lattice constants. For this record DFT relaxed all but the 32 held atoms of the slab's 72 (W₆₄O₈), in a periodic cell of 10.95 by 10.95 Å at 109° (1.13 nm²) that is 22.5 Å high.", "dft": "Plane-wave PAW DFT in our DFT code, with a cutoff of 540 eV (around which the plane waves fade out), a 3×3 mesh of k-points centred on Γ, Gaussian smearing of 0.2 eV and a dipole correction. Each gas is one molecule in a box, at the same cutoff. Structures were converged on r²SCAN+rVV10's own forces, to 0.03 eV/Å unless a doubt says otherwise, by our optimiser, in which a learned potential only chooses the next point. Each energy is then a single point with a search for lower electronic states, magnetic ones included. The values in rev-vdW-DF2 and RPBE are such single points on r²SCAN+rVV10's structures, and not those methods' own minima or saddles. RPBE has no dispersion term, so can put a state that dispersion binds, as it does a large adsorbed molecule, far too high.", "search": "Paths were searched with the potential PET-MAD (PET-MAD-S 1.6, learned from r²SCAN without spin), with D3(BJ) added. From 8 choices of reacting atoms it relaxed 196 poses with the bonds half made, tried to climb from 12 of them to saddles, and drove the bonds from 20 other starts, and found 23 paths, repeats included. The choices were of these sorts: with the molecule's H brought to an O atom bonded to three W, and its H to a W atom bonded to one O and ten W; with the molecule's H brought to an O atom bonded to three W, and its H to a W atom bonded to two O and ten W; over one W atom; with the molecule's H brought to a W atom bonded to one O and ten W, and its H to a W atom bonded to one O and ten W; with the molecule's H brought to a W atom bonded to two O and ten W, and its H to a W atom bonded to one O and ten W; with the molecule's H brought to a W atom bonded to one O and ten W, and its H to a W atom bonded to two O and ten W. A second learned potential made 141 further searches for saddles and relaxed 200 poses of the adsorbed gas. The path that is given began as the second potential's proposal. 9 of the lowest paths were then tried in DFT. The record gives one that runs downhill from the gas if there is one, and otherwise the lowest, preferring those without side reactions. Each saddle has a negative curvature in DFT, and was followed down on both sides. A lower path, or another reaction altogether, may exist. Any barrier between the gas and the path's start wasn't searched for in DFT.", "zero_point_terms": "They are harmonic, from the vibrations of 4 atoms at and around the reacting bonds, with all the others held. Each is for r²SCAN+rVV10's own states, and needn't suit a method whose value is between others.", "warnings": "The optimiser's points go through the program's interface for dynamics, which can warn of a trajectory's energy whenever the search jumps to an unrelated structure. A real change of electronic state at a given structure shows against its single point, and is then listed as a doubt."}, "known_errors": ["This sort of step missed our check against measurements. Against 10 barriers from the gas to the dissociation of H₂, CH₄ and NH₃ on elemental metals, derived from experiments, r²SCAN+rVV10 was off by 0.34 eV on average (55% of their mean size), and too low in 9. Of 24 differences over 0.3 eV between those cases, r²SCAN+rVV10 had the right sign in 24, and was off by 0.26 eV (35%) on average. Most of the references are for a rigid face, where ours relaxes. That of H₂ on Ru is on the way in from the gas, where ours is a later saddle. No precursor was checked.", "In 97 random steps of this kind, searched with one potential, a second search with twice the tries found a path more than 0.1 eV lower, or one with no barrier, in 16, where barriers averaged 0.9 eV. Three slower ones hadn't ended, and neither search can find a mechanism that wasn't among its routes.", "On our structures, mostly of non-metals, VASP's single points repeated 133 of r²SCAN+rVV10's barriers to 0.008 eV on average (1% of their mean size), and 159 reaction energies to 0.012 eV (1%). A finer k-mesh moved such values by under 0.01 eV on average (under 1%), and by 0.17 eV at most.", "Energies are electronic ones, extrapolated to no smearing, with no zero-point, thermal or entropy terms and no spin–orbit coupling. They hold for this slab and coverage, and the slab's size wasn't varied for this case."], "doubts": ["Some of these results are doubtful; see the notes after them."], "reacting_bonds": {"site_and_mechanism": "with the molecule's H brought to a W atom bonded to two O and ten W, and its H to a W atom bonded to one O and ten W (as the search began, since a pair that it drew together doesn't meet on the path)", "bonds_to_break": ["H74–H73"], "pairs_that_the_search_drew_together": ["H74–W53", "H73–W57"]}, "outcome": "One saddle was found on the path.", "values": [{"quantity": "barrier", "definition": "The energy of the saddle less that of the path's start.", "eV": {"r²SCAN+rVV10": 0.06, "rev-vdW-DF2": 0.11, "RPBE": 0.22}, "agreement": "The slab's 2 methods with dispersion span 0.05 eV.", "zero_point_term_to_add_eV": {"r²SCAN+rVV10": 0.03}}, {"quantity": "saddle's energy from the gas", "definition": "The energy of the saddle less that of the reactants apart. It's negative where the saddle lies below the gas's level.", "eV": {"r²SCAN+rVV10": 0.0, "rev-vdW-DF2": 0.05, "RPBE": 0.25}, "agreement": "The slab's 2 methods with dispersion span 0.05 eV.", "zero_point_term_to_add_eV": {"r²SCAN+rVV10": 0.06}}, {"quantity": "reverse barrier", "definition": "The energy of the saddle less that of the path's end.", "eV": {"r²SCAN+rVV10": 1.1, "rev-vdW-DF2": 0.94, "RPBE": 0.88}, "agreement": "The slab's 2 methods with dispersion span 0.16 eV, or 15% of r²SCAN+rVV10's value.", "zero_point_term_to_add_eV": {"r²SCAN+rVV10": -0.01}}, {"quantity": "largest rise", "definition": "Each method's own largest rise from one state to a later one, between the reactants and the products, among the states that it calculated. In r²SCAN+rVV10 it's from the path's start to the saddle.", "eV": {"r²SCAN+rVV10": 0.06, "rev-vdW-DF2": 0.11, "RPBE": 0.25}, "agreement": "The slab's 2 methods with dispersion span 0.05 eV.", "zero_point_term_to_add_eV": {"r²SCAN+rVV10": 0.03}}, {"quantity": "adsorption energy", "definition": "The energy of the path's start less that of the reactants apart. It's negative where the gas binds, before it reacts. Only places near the reacting sites were searched.", "eV": {"r²SCAN+rVV10": -0.06, "rev-vdW-DF2": -0.05, "RPBE": 0.03}, "agreement": "The slab's 2 methods with dispersion agree on the sign, and span 0.01 eV.", "zero_point_term_to_add_eV": {"r²SCAN+rVV10": 0.03}}, {"quantity": "reaction energy", "definition": "The energy of the path's end less that of the reactants apart. It's negative where the step releases energy. The product is the minimum in which this path ends, and may not be the lowest.", "eV": {"r²SCAN+rVV10": -1.1, "rev-vdW-DF2": -0.89, "RPBE": -0.63}, "agreement": "The slab's 2 methods with dispersion agree on the sign, and span 0.21 eV, or 19% of r²SCAN+rVV10's value. RPBE, without dispersion, has the same sign as r²SCAN+rVV10.", "zero_point_term_to_add_eV": {"r²SCAN+rVV10": 0.07}}], "rate_constants": {"about": "log₁₀ of rates in s⁻¹ over one saddle at one site, by harmonic transition-state theory. Each takes its method's energies, and r²SCAN+rVV10's quantum vibrations of the atoms that the zero-point terms cover, with those under 50 cm⁻¹ raised to that. The spread is that of the methods with dispersion. It isn't the whole error, since tunnelling, other paths, anharmonic motion and the other atoms' entropy are left out. None is given where a barrier is too low for the theory, or from a molecule that the method binds by under 3kT. They haven't been checked against measurements, and aren't rates of growth or etching.", "tables": [{"of": "From the gas over the saddle. It's for a free site and an ideal gas at 1 Torr, and holds while adsorbed molecules mostly desorb again. None is given where they would mostly fill the site.", "rates": [{"celsius": 100, "log10_per_second": {"r²SCAN+rVV10": 4.2, "rev-vdW-DF2": 3.5, "RPBE": 0.8}, "spread_in_decades": 0.7}, {"celsius": 200, "log10_per_second": {"r²SCAN+rVV10": 4.3, "rev-vdW-DF2": 3.8, "RPBE": 1.7}, "spread_in_decades": 0.5}, {"celsius": 300, "log10_per_second": {"r²SCAN+rVV10": 4.4, "rev-vdW-DF2": 4.0, "RPBE": 2.3}, "spread_in_decades": 0.4}, {"celsius": 400, "log10_per_second": {"r²SCAN+rVV10": 4.5, "rev-vdW-DF2": 4.2, "RPBE": 2.7}, "spread_in_decades": 0.3}]}, {"of": "Backwards from the path's end over the saddle.", "rates": [{"celsius": 100, "log10_per_second": {"r²SCAN+rVV10": -1.4, "rev-vdW-DF2": 0.8, "RPBE": 1.6}, "spread_in_decades": 2.2}, {"celsius": 200, "log10_per_second": {"r²SCAN+rVV10": 2.0, "rev-vdW-DF2": 3.7, "RPBE": 4.3}, "spread_in_decades": 1.7}, {"celsius": 300, "log10_per_second": {"r²SCAN+rVV10": 4.2, "rev-vdW-DF2": 5.6, "RPBE": 6.1}, "spread_in_decades": 1.4}, {"celsius": 400, "log10_per_second": {"r²SCAN+rVV10": 5.7, "rev-vdW-DF2": 6.9, "RPBE": 7.4}, "spread_in_decades": 1.2}]}]}, "notes": ["A separate search over sites and conformers found no product of this equation alone that lies more than 0.05 eV below this path's."], "states": {"about": "All of these are r²SCAN+rVV10's, unless a key names another method. An atom's number is its place in the cell, and a bonded neighbour is any atom within about 1.3 times the sum of the covalent radii, which at a saddle can be a mere contact. Energies count from the surface before the step, with any arriving gas far away. An imaginary wavenumber is from DFT's curvature along a direction that the optimiser's model gave, so its size is a lower limit. Stiff vibrations are the harmonic ones above 1300 cm⁻¹, of the atoms around the reacting bonds alone. Where a molecule has no bound empty level, its LUMO is a state of its box. A d band's centre is taken from 10 eV below the Fermi level to 5 eV above. The dipole is the whole cell's, and is positive where its positive end is on top.", "in_order": [{"state": "the surface before the step", "is": "a minimum", "bonded_neighbours_Å": {"W53": "O65 2.05, O68 2.07, 10 W at 2.63 to 3.19", "W57": "O69 2.04, 10 W at 2.63 to 3.20"}, "bader_charges_e": {"W53": 0.65, "W57": 0.38}, "work_function_eV": 5.13, "d_band_centres_from_the_fermi_level_eV": {"W53": -0.48, "W57": -0.55}, "dipole_e_Å": 0.0}, {"state": "the arriving gas", "is": "a molecule of H₂", "lengths_Å": {"H74–H73": 0.74}, "stiff_vibrations_per_cm": [4432], "bonded_neighbours_Å": {"H73": "H74 0.74", "H74": "H73 0.74"}, "bader_charges_e": {"H73": 0.0, "H74": 0.0}, "homo_lumo_gap_eV": {"r²SCAN+rVV10": 10.91}}, {"state": "the path's start", "is": "a minimum", "energy_eV": -0.06, "lengths_Å": {"H74–H73": 0.74, "H74–W53": 4.18, "H73–W57": 3.56}, "stiff_vibrations_per_cm": [4392], "bonded_neighbours_Å": {"W53": "O65 2.04, O68 2.07, 10 W at 2.63 to 3.19", "W57": "O69 2.04, 10 W at 2.63 to 3.20", "H73": "H74 0.74", "H74": "H73 0.74"}, "bader_charges_e": {"W53": 0.65, "W57": 0.39, "H73": 0.0, "H74": 0.0, "sum over the atoms from the gas": 0.0}, "work_function_eV": 5.09, "dipole_e_Å": 0.02}, {"state": "the saddle", "is": "a saddle", "energy_eV": 0.0, "lengths_Å": {"H74–H73": 0.76, "H74–W53": 3.39, "H73–W57": 2.5}, "imaginary_wavenumber_per_cm": 271, "stiff_vibrations_per_cm": [4114], "bonded_neighbours_Å": {"W53": "O65 2.04, O68 2.07, 10 W at 2.63 to 3.20", "W57": "O69 2.08, 10 W at 2.63 to 3.23", "H73": "H74 0.76", "H74": "H73 0.76"}, "bader_charges_e": {"W53": 0.66, "W57": 0.42, "H73": -0.01, "H74": 0.0, "sum over the atoms from the gas": -0.01}, "work_function_eV": 4.98, "dipole_e_Å": 0.09}, {"state": "the path's end", "is": "a minimum", "energy_eV": -1.1, "lengths_Å": {"H74–H73": 2.74, "H74–W53": 3.12, "H73–W57": 1.85}, "stiff_vibrations_per_cm": [1405, 1438], "bonded_neighbours_Å": {"W53": "O65 2.03, O68 2.09, H73 2.13, 10 W at 2.67 to 3.21", "W57": "H73 1.85, H74 2.07, O69 2.08, 10 W at 2.67 to 3.23", "H73": "W57 1.85, W58 2.10, W53 2.13", "H74": "W60 1.86, W57 2.07, W56 2.11"}, "bader_charges_e": {"W53": 0.76, "W57": 0.67, "H73": -0.42, "H74": -0.43, "sum over the atoms from the gas": -0.85}, "work_function_eV": 5.2, "dipole_e_Å": -0.05, "other_bonds_since_the_reactants": "W53–H73, W56–H74, W57–H74, W58–H73 and W60–H74 formed"}]}, "structures": {"about": "Positions in Å of the reacting groups and the atoms that hold them, with the vacuum along +z. The slab is periodic in its plane, so two bonded atoms may be printed a cell apart. The minima and saddles are r²SCAN+rVV10's.", "the path's start": "W53 6.40 5.14 12.72; W56 7.32 2.56 12.72; W57 9.03 5.25 12.66; W58 8.11 7.83 12.66; W60 9.94 2.66 12.66; H73 8.43 5.12 16.17; H74 8.71 4.43 16.13", "the saddle": "W53 6.38 5.14 12.70; W56 7.31 2.55 12.71; W57 9.01 5.23 12.71; W58 8.12 7.83 12.66; W60 9.94 2.66 12.66; H73 8.40 5.23 15.13; H74 8.69 4.53 15.11", "the path's end": "W53 6.35 5.15 12.70; W56 7.29 2.56 12.71; W57 9.02 5.26 12.70; W58 8.10 7.84 12.67; W60 9.94 2.66 12.69; H73 7.85 6.13 13.85; H74 8.77 3.55 13.84"}, "notes_on_the_results": {"doubts": ["One of the potential's lowest adsorbed complexes reacted as DFT relaxed it, by this step or another, so there may be a way with no barrier, or a deeper well before the saddle."]}, "run_times": ["search for the step's paths with the learned potential PET-MAD and D3(BJ) (74 atoms): 1,529 s on 16 vCPUs (AMD EPYC).", "first guesses at the step's saddles with the learned potential PET-MAD and D3(BJ) (74 atoms): 153 s on 16 vCPUs (AMD EPYC).", "searches for saddles and their ends with a learned potential, and not DFT, 3 runs (74 atoms): 12 to 213 s each on one shared H100.", "turning groups about their bonds, with no energies: 2 s on 4 vCPUs (Intel Xeon).", "relaxations with a learned potential, and not DFT, 2 runs (74 atoms): 24 to 30 s each on one shared H100.", "checks of the proposed structures with the learned potential PET-MAD and D3(BJ), 2 runs (74 atoms): 21 to 55 s each on 8 vCPUs (AMD EPYC).", "r²SCAN+rVV10 relaxation in our DFT code, with the learned potential PET-MAD choosing the steps, 6 runs (72 to 74 atoms): 97 to 1,305 s each on 16 vCPUs (AMD EPYC, Intel Xeon).", "r²SCAN+rVV10 single point in our DFT code, with a search for lower electronic states, 9 runs (72 to 74 atoms): 465 to 1,759 s each on 16 vCPUs (AMD EPYC, AMD EPYC 9755, Intel Xeon).", "r²SCAN+rVV10 relaxation of a molecule in our DFT code, with the learned potential PET-MAD choosing the steps (2 atoms): 12 s on 8 vCPUs (AMD EPYC).", "r²SCAN+rVV10 single point of a molecule in our DFT code, with a search for lower electronic states (2 atoms): 14 s on 8 vCPUs (AMD EPYC).", "r²SCAN+rVV10 search for saddles and their ends in our DFT code, with the learned potential PET-MAD choosing the steps (74 atoms): 18,634 s on 16 vCPUs (Intel Xeon).", "search for the lowest product with the learned potential PET-MAD and D3(BJ) (74 atoms): 218 s on 16 vCPUs (AMD EPYC).", "rev-vdW-DF2 single point of a molecule in our DFT code, with a search for lower electronic states (2 atoms): 13 s on 8 vCPUs (AMD EPYC).", "RPBE single point of a molecule in our DFT code, with a search for lower electronic states (2 atoms): 9 s on 8 vCPUs (AMD EPYC).", "rev-vdW-DF2 single point in our DFT code, with a search for lower electronic states (72 atoms): 397 s on 16 vCPUs (AMD EPYC).", "RPBE single point in our DFT code, with a search for lower electronic states (72 atoms): 301 s on 16 vCPUs (Intel Xeon).", "rev-vdW-DF2 single points on 3 structures in our DFT code, with a search for lower electronic states (74 atoms): 1,750 s on 16 vCPUs (Intel Xeon).", "RPBE single points on 3 structures in our DFT code, with a search for lower electronic states (74 atoms): 737 s on 16 vCPUs (AMD EPYC).", "r²SCAN+rVV10 force constants by finite differences in our DFT code, 4 runs (72 to 74 atoms): 349 to 1,704 s each on 16 vCPUs (AMD EPYC, Intel Xeon).", "r²SCAN+rVV10 force constants by finite differences in our DFT code (2 atoms): 28 s on 8 vCPUs (AMD EPYC)."]}